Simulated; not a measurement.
{"formula": "C15H11F2NO", "space_group": "P-1", "property": "spin–orbit splittings at the band edges", "method": {"name": "r²SCAN with spin–orbit coupling", "program": "dft", "known_error": "In our tests on 11 semiconductors with no atom heavier than tellurium, r²SCAN's split-off energies were typically 5% under the measured ones (in Carrier and Wei, arXiv:cond-mat/0403409), while its gaps are usually too narrow, and its spin splittings have had only one test against measurement (Sakano et al., arXiv:1205.3005)."}, "notes": ["The bands, and so the gap, were made self-consistent with spin–orbit coupling, with no atom moved.", "The crystal has an inversion, which with time reversal keeps every level twofold, so no band's spins are split.", "Coordinates of k are in the reciprocal axes of the conventional cell.", "The remaining notes are on the crystal's structure and ground state.", "In a crystal of molecules, the gap in r²SCAN+rVV10 was typically 35 to 45% narrower than by G₀W₀ in our tests."], "values": {"r²SCAN_gap_without_the_coupling_eV": 2.49, "r²SCAN_gap_with_the_coupling_eV": 2.49, "valence_top_at": "near k = (0.29, 0.42, −0.46)", "conduction_bottom_at": "zone-boundary point k = (0, 0.5, 0)", "valence_spin_splitting_meV": 0, "valence_spin_splitting_coefficient_α_eV_Å": 0, "conduction_spin_splitting_meV": 0, "conduction_spin_splitting_coefficient_α_eV_Å": 0}, "structure": {"cell": {"a": 6.742, "b": 8.328, "c": 10.162, "alpha": 89.5, "beta": 95.76, "gamma": 95.35}, "sites": [["C", "2i", -0.0024, 0.0829, 0.1745], ["C", "2i", 0.0242, 0.1908, 0.3964], ["C", "2i", 0.0694, 0.7386, 0.4971], ["C", "2i", 0.062, 0.2991, 0.63], ["C", "2i", 0.0865, 0.8447, 0.7258], ["C", "2i", 0.1948, 0.0408, 0.1979], ["C", "2i", 0.2256, 0.1532, 0.4179], ["C", "2i", 0.2817, 0.3317, 0.6063], ["C", "2i", 0.3072, 0.0737, 0.3172], ["C", "2i", 0.3056, 0.5859, 0.0468], ["C", "2i", 0.312, 0.4709, 0.1454], ["C", "2i", 0.4218, 0.3609, 0.7305], ["C", "2i", 0.4291, 0.2459, 0.8312], ["C", "2i", 0.436, 0.7253, 0.0585], ["C", "2i", 0.4498, 0.4982, 0.2562], ["H", "2i", 0.0091, 0.4011, 0.6788], ["H", "2i", 0.0409, 0.1937, 0.6945], ["H", "2i", 0.087, 0.9404, 0.9207], ["H", "2i", 0.2384, 0.8107, 0.74], ["H", "2i", 0.2108, 0.3619, 0.1345], ["H", "2i", 0.2628, 0.9841, 0.1204], ["H", "2i", 0.2969, 0.4407, 0.5448], ["H", "2i", 0.3319, 0.1344, 0.8246], ["H", "2i", 0.4607, 0.0432, 0.3336], ["H", "2i", 0.4582, 0.408, 0.3336], ["H", "2i", 0.4895, 0.1992, 0.5279], ["O", "2i", 0.2478, 0.7151, 0.5077], ["N", "2i", 0.3393, 0.1945, 0.5338], ["F", "2i", 0.178, 0.5635, 0.9372], ["F", "2i", 0.4288, 0.8336, 0.9591]], "relaxed_in": "r²SCAN+rVV10", "starting_structure": "a measured one from the Crystallography Open Database"}, "ground_state": {"method": "r²SCAN+rVV10", "program": "dft", "energy_above_hull_meV_per_atom": 256, "magnetic_order": "none"}, "notes_on_the_results": {"notes": ["Without the coupling, neither edge is a threefold level that lies clear of the other bands, so no split-off energy is given.", "The remaining notes are on the crystal's structure and ground state.", "Its volume ends 8% smaller than in the measured structure from which it began. The calculation leaves out thermal and zero-point expansion."]}, "run_times": {"this_property": ["r²SCAN single point, 2 runs (60 atoms): 6 s (18 k-points) and 21 s (72 k-points) on 16 vCPUs (AMD EPYC).", "r²SCAN single point with band energies, 2 runs (60 atoms, 18 k-points): 11 s (bands at 29 k-points) and 16 s (bands at 74 k-points) on 16 vCPUs (AMD EPYC).", "r²SCAN+SOC single point with band energies (60 atoms, 18 k-points, with a search for the band edges over many further k-points): 25 s on 16 vCPUs (AMD EPYC).", "Together these used 21 vCPU-minutes."]}}